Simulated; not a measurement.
{"formula": "Li4CeY3S8", "space_group": "R-3m", "property": "orbital make-up of the electronic states", "method": {"name": "r²SCAN, with Löwdin's projections of the states", "program": "our DFT code", "known_error": "In our tests on 61 crystals, our DFT code and VASP agreed within 0.05 eV on a centre and 1 point on a share nine times in ten, but another choice of orbitals often changes a share by 10 to 60% of itself, and typically moves a centre by 0.1 eV, or by 0.3 for an early metal's d and 0.7 for a metal's p."}, "notes": ["Our DFT code projects the states on free atoms' orbitals, made orthogonal by Löwdin's method, and our own script averages over energy, so counts and shares are approximate.", "A shell's centre is the mean energy of the middle 80% of its filled states, over all its element's atoms, and its marks are the means around their 10% and 90% points. Its count includes its share of the bonds, so a formally empty shell has one too.", "The shares of the highest filled and the lowest empty state are means over any states that are degenerate with them. Those within 0.3 eV can differ, since a flatter band nearby can outweigh that state.", "The rest of the states lies in shells that aren't named, such as most elements' outer s, or in no orbital, as between the atoms. Most metals' empty p shells aren't projected on, so their neighbours' counts and shares take in part of that weight.", "The d shells of Ce and Y are wide enough to take in part of the neighbours' states, so their weight in the filled states can be too high.", "These states are calculated without spin–orbit coupling, which would split Ce 4f.", "The remaining notes are on the crystal's structure and ground state.", "r²SCAN leaves the 4f electron of trivalent Ce at the Fermi level, which can make an insulator a metal. A partly filled 4f shell has several states in r²SCAN, and a calculation can end in one that is up to 0.1 eV per atom above the lowest.", "Beside the open 4f shell of trivalent Ce, Eu or Yb, the gap in r²SCAN usually opens at the 4f levels, and was 4 to 8 times too narrow in our tests on five oxides.", "r²SCAN can choose the wrong magnetic order, or give one to a crystal that really has none."], "caution": "The crystal's structure or ground state is in some doubt; see the notes after the results.", "values": {"filled_shells": {"Ce 5d": {"electrons_per_atom": 1.8, "centre_eV": null, "lower_mark_eV": null, "upper_mark_eV": -3.0}, "Ce 4f": {"electrons_per_atom": 1.2, "centre_eV": -0.34, "lower_mark_eV": -2.8, "upper_mark_eV": 0.0}, "Y 4d": {"electrons_per_atom": 1.8, "centre_eV": null, "lower_mark_eV": null, "upper_mark_eV": -3.0}, "S 3p": {"electrons_per_atom": 4.9, "centre_eV": -3.55, "lower_mark_eV": -4.8, "upper_mark_eV": -2.5}}, "shares_within_0.3_eV_of_the_valence_band_top_percent": {"Ce 4f": 98, "Y 4d": 1, "S 3p": 1}, "shares_within_0.3_eV_of_the_conduction_band_bottom_percent": {"Y 4d": 58, "Ce 5d": 20, "S 3p": 9, "Ce 4f": 4, "the rest": 9}, "shares_of_the_highest_filled_state_percent": {"Ce 4f": 99}, "shares_of_the_lowest_empty_state_percent": {"Y 4d": 63, "Ce 5d": 20, "S 3p": 9, "the rest": 9}, "other_spins_edge_below_the_valence_band_top_eV": 1.92, "other_spins_edge_above_the_conduction_band_bottom_eV": 0.05, "top_and_bottom_have_opposite_spins": false}, "structure": {"cell": {"a": 7.916, "c": 18.549}, "sites": [["Li", "3a", 0, 0, 0], ["Li", "9e", 0.5, 0, 0], ["Ce", "3b", 0, 0, 0.5], ["Y", "9d", 0.5, 0, 0.5], ["S", "6c", 0, 0, 0.2496], ["S", "18h", 0.1622, 0.8378, 0.0827]], "relaxed_in": "r²SCAN", "starting_structure": "a calculated one from the Alexandria database"}, "ground_state": {"method": "r²SCAN", "program": "our DFT code", "energy_above_hull_meV_per_atom": 15, "magnetic_order": "ferromagnetic", "kind_of_order_is_decided_in_this_method": false}, "notes_on_the_results": {"notes": ["Part of Ce 5d lies far down, among the s bands, which pull its lower mark down to −13.3 eV, and can pull its centre too, which comes out at −5.03 eV, so neither is given as a value.", "Part of Y 4d lies far down, among the s bands, which pull its lower mark down to −13.1 eV, and can pull its centre too, which comes out at −4.86 eV, so neither is given as a value.", "Energies are from the valence-band top, and states are counted down to −12 eV, or −17 for Ce 5d, Y 4d and S 3p. A shell may have gaps between its marks, so its centre is a mean and needn't be a level. Weight in a distant band can pull a mark far out, and the centre too.", "The remaining notes are on the crystal's structure and ground state.", "The magnetic order is undecided, since the lowest states are too close to rank with confidence. The spins lie 7.7 Å or more apart and hardly couple, so they would be paramagnetic at all but the lowest temperatures."]}, "run_times": {"this_property": ["Our DFT code, r²SCAN single point with density of states (16 atoms, 5×5×5 k-mesh, 9×9×9 k-mesh for the density of states, spin-polarised): 78 s on 16 vCPUs (Intel Xeon)."]}}